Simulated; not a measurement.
{"film": "amorphous In–Ga–Zn oxide (In:Ga:Zn = 3:1:1)", "defect": "one added H", "method": "Plane-wave PAW DFT in VASP 6.6.1, with the potentials In_d, Ga_d_GW, Zn, O and H, at 450 eV, in a periodic amorphous cell of about 72 metal atoms, made self-consistent at the one k-point (¼, ¼, ¼). Each run begins with a rough one in PBEsol, which in a charged cell gives a BRMIX warning, as it starts from neutral atoms. Every run is a single point at a structure that r²SCAN relaxed in our DFT code, in a cell that a learned potential had quenched. A defect's structure is a minimum from a search about one site. It needn't be the lowest there, nor its charge the stable one. The cell has one defect for about 100 O, and a uniform background cancels any charge. Its O are matched to the perfect film's by the least movement, which also names any vacant site, and a distance from the defect is from the nearest of that site and its H. r²SCAN and LAK are meta-GGAs, and HSE06 is a screened hybrid. A shift is a core electron's binding energy, as XPS sees it, less its element's mean in the perfect cell. An initial-state shift has no hole, and is that of the depth of r²SCAN's 1s level, for the metals too. A shift with the hole comes from the cost in total energy of taking an electron from one atom's O 1s, In 3d, Ga 2p or Zn 2p shell and out of the cell, while the valence electrons relax, without spin, and the atoms and the other core electrons are held. That cost less the 1s level's depth is set against its mean over eight O, or two atoms of that metal, drawn at random from the perfect cell, and the difference is added to the initial-state shift. A defect's cell is aligned with the perfect one on the levels of the half of the atoms that lie furthest from the defect. The atoms described are any hydroxyl's O, the nearest metal to any H on metal and, where electrons are trapped, the nearby metal or pair of metals whose spheres gain most s electrons in r²SCAN. Beside an H, those must also match the metals that hold the electrons in our DFT code. If that leaves no O or no metal, the most changed one is added, which is that within 4 Å whose 1s level the defect moves most, up or down. In, Ga and Zn count as bonded to O within 2.65, 2.35 and 2.5 Å, and to H within 2.45, 2.2 and 2.25, and H to O within 1.3.", "film's_making": "The film is modelled by 8 cubic, periodic and stoichiometric cells of 168 atoms, with no surface and no hydrogen of their own. A learned potential cooled each from a melt, at 10 K/ps from 1,900 to 700 K, at no pressure. r²SCAN relaxed the cells to zero pressure, though a cube keeps a shear stress of about 1 GPa, and aged them: it put a vacancy (neutral, and +2) or a proton at each O, or a hydride beside each metal atom, relaxed, undid that and relaxed again, and kept any form that was over 0.04 eV lower with no O–O or metal–metal bond. A wider search can still find lower ones. A sputtered or ALD film isn't made so, and its structure may differ.", "known_errors": "An initial-state shift can have the wrong sign beside a defect: in our first 450 or so defects, r²SCAN's hole added 0.4 to 1.0 eV at a hydroxyl, and took 0.3 to 1.0 eV from a metal with trapped electrons, 0.2 ± 0.1 from a hydride's metal and 0.1 ± 0.2 from an O beside a vacancy. Beside a charged defect that was alone, with no free carriers, the shifts would be roughly 0.2 eV higher for each positive charge and lower for each negative one, which can be 100% of them, and that isn't added. The few drawn atoms leave the zero of the shifts with a hole unsure by about 0.04 eV, or 8% of a shift of 0.5 eV. In five defects' cells, a cutoff of 600 eV or four k-points moved r²SCAN's shifts by at most 0.01 eV, or 2% of their mean size. Between gases, such shifts were within about 5% of those of PySCF with all electrons, though each metal had only two or three gases. No larger cell was tried, and no second code has repeated a film.", "lab_check": "Against hydroxyls' measured O 1s shifts in eight crystalline hydroxides and oxyhydroxides, r²SCAN's were 14% (0.16 eV) off on average, mostly too small, which passes our bar of 25%. LAK's and HSE06's were 12% off. In amorphous InGaZnO₄, ZnGa₂O₄ and ZnAl₂O₄, seven separations of O 1s from a metal's line, less the same in that metal's own oxide, were 92% (0.23 eV) off in r²SCAN, which misses that bar, though the sources themselves scatter by 0.1 to 0.3 eV. The shifts of metal–metal bonds in GaSe and InSe had the right sign and were 33% too small, but are too few for a test. No shift at a vacancy or a hydride was checked.", "series": "XPS shifts: added H atoms in amorphous In–Ga–Zn oxide (In:Ga:Zn = 3:1:1)", "cell": {"name": "cell 6, site 158", "atoms_with_no_defect": "In42 Ga14 Zn14 O98", "side_Å": 13.04, "film's_density_g/cm³": 6.27}, "charge": "−1", "hydrogen_is": "a hydroxyl", "atoms_within_4_Å_of_the_defect_or_described_below,_by_their_numbers_in_this_cell,_xyz_in_Å": "H 168: 0.00 0.00 0.00; O 134: 0.01 -0.05 -0.99; O 154: 0.50 0.30 1.65; Zn 69: -0.52 1.86 -1.65; Ga 53: 0.01 -1.31 2.36; In 23: 2.06 -0.31 -1.73; Zn 56: 2.40 0.02 1.26; O 158: -0.62 -2.46 1.00; O 103: 0.21 2.83 -0.12; O 146: -2.27 1.14 1.36; In 40: -2.70 0.63 -0.87; In 11: -0.31 2.24 1.84; O 126: 2.50 -1.58 0.07; In 39: 0.96 -2.99 -0.33; O 162: -2.45 -1.46 -1.37; O 86: 2.97 1.08 -0.35; In 27: -0.98 -1.19 -2.80; O 140: 0.89 -2.14 -2.23; O 141: 1.33 1.67 -2.44; In 8: 2.10 3.03 -0.92; Ga 47: -2.82 -0.09 2.66; O 127: -1.50 -1.21 3.38; O 82: 1.63 -1.88 3.00", "about_this_form": ["A wider search in r²SCAN has since found a lower form at this site and charge.", "In r²SCAN this form's highest filled level lies over the conduction edge or within 0.3 eV of it, so in a larger cell the band may take its electrons.", "Its H is bonded as at charge +1, and metals nearby trap the two further electrons. Except in Ga-rich films with no In, such forms nearly always lie over their site's form at +1 in HSE06, even with the Fermi level at the conduction edge."], "atoms": [{"line": "O 1s of atom 134", "is": "a hydroxyl's O", "neighbours_(and_how_many_O_each_metal_has)": "Zn at 2.09 Å (4 O), In at 2.19 Å (6 O), In at 2.36 Å (6 O); H at 0.987 Å", "from_the_defect_Å": 0.99, "in_the_perfect_film": "Zn at 1.82 Å (4 O), In at 2.01 Å (5 O), In at 2.07 Å (6 O)", "moved_from_there_Å": 1.96, "initial-state_shift_in_r²SCAN_eV": 0.06, "of_which_the_change_from_the_perfect_film_eV": 0.65, "shift_with_the_hole_eV": {"r²SCAN": 0.4, "LAK": 0.47, "HSE06": 0.31}}, {"line": "In 3d of atom 40", "is": "a metal with a share of the trapped electrons", "neighbours": "O at 2.12, 2.17 and 2.33 Å; nearest metal Zn at 2.62 Å", "from_the_defect_Å": 2.9, "in_the_perfect_film": "O at 2.01, 2.10, 2.12, 2.17 and 2.21 Å; nearest metal Ga at 3.01 Å", "moved_from_there_Å": 0.87, "s_electrons_gained_in_r²SCAN": 0.23, "initial-state_shift_in_r²SCAN_eV": 0.24, "of_which_the_change_from_the_perfect_film_eV": 0.37, "shift_with_the_hole_eV": {"r²SCAN": -0.58, "LAK": -0.58, "HSE06": -0.68}}], "other_atoms_within_4_Å": {"columns": "the atom (and its neighbours), its distance from the defect in Å, its initial-state shift in r²SCAN, and the change in that from the perfect film, in eV", "rows": ["O 154 (InGaZn) 1.75 0.02 0.27", "Zn 69 (4 O) 2.54 0.18 0.68", "Ga 53 (4 O) 2.70 0.01 0.18", "In 23 (6 O, was 5 O) 2.70 -0.14 -0.09", "Zn 56 (4 O) 2.71 -0.25 0.07", "O 158 (In2Ga) 2.73 0.43 0.21", "O 103 (In2Zn) 2.84 -0.93 -0.16", "O 146 (In2GaZn) 2.88 0.28 -0.15", "In 11 (5 O, was 6 O) 2.91 -0.27 0.18", "O 126 (In3Zn) 2.95 0.20 -0.19", "In 39 (5 O) 3.15 -0.01 0.07", "O 162 (In3) 3.17 -0.13 0.17", "O 86 (In2Zn2) 3.18 -0.37 -0.09", "In 27 (6 O) 3.19 0.20 0.51", "O 140 (In4) 3.22 -0.17 -0.29", "O 141 (In3Zn) 3.24 -0.35 -0.24", "In 8 (6 O) 3.80 -0.36 -0.05", "Ga 47 (4 O) 3.88 0.05 -0.13", "O 127 (Ga2Zn) 3.89 0.35 0.06", "O 82 (InGaZn) 3.90 0.01 0.12"]}, "initial-state_shifts_in_r²SCAN_of_the_cell's_97_O_other_than_a_hydroxyl's": {"mean_change_from_the_perfect_film_of_the_11_within_4_Å_eV": -0.02, "greatest_eV": {"here": 0.78, "at_the_same_sites_in_the_perfect_film": 0.77}, "number_over_+0.8_eV": {"here": 0, "at_the_same_sites_in_the_perfect_film": 0}}, "rough_addition_to_the_shifts_beside_the_defect_if_it_were_alone,_with_no_background_or_free_carriers,_as_a_point_charge_in_the_film's_calculated_static_permittivity_eV": -0.19, "mean_seconds_for_one_hole_on_16_vCPUs,_with_the_last_two_starting_from_r²SCAN's_orbitals": {"the start in PBEsol": 270, "r²SCAN": 397, "LAK": 542, "HSE06": 3045}, "run_times": ["r²SCAN ground state, with core levels and field gradients, in VASP, 2 runs (168 to 169 atoms): 889 to 1,156 s each on 16 vCPUs (AMD EPYC, Intel Xeon).", "single points with a core hole in r²SCAN, then LAK, then HSE06, in VASP, 2 runs (169 atoms): 3,450 to 5,062 s each on 16 vCPUs (AMD EPYC, Intel Xeon).", "LAK ground state, with core levels and field gradients, in VASP (169 atoms): 1,012 s on 16 vCPUs (Intel Xeon).", "HSE06 ground state, with core levels and field gradients, in VASP (169 atoms): 3,003 s on 16 vCPUs (Intel Xeon)."]}